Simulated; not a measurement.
{"formula": "BaPt4In4", "space_group": "P4_2/nmc", "property": "optical response and colour of a metal", "method": {"name": "r²SCAN", "program": "dft", "known_error": "In our tests on 21 metals, its reflectance near 633 nm missed the measured one by 4 percentage points in the median, but by 19 to 28 in copper, TiN and AuAl₂, and in an earlier test by 38 in VN."}, "notes": ["The spectrum is that of independent particles, without local fields or spin–orbit coupling. The free electrons' damping isn't calculated, but taken as 0.1 eV. The transitions between bands are smeared by 0.1 eV, and their lifetimes, which would smooth peaks and dips, are left out.", "A reflectance is a flat surface's at normal incidence, and the colour is that of its mirror reflection in daylight. They and ε are means over polarisations. The film is free-standing and has that mean ε, and the sunlight is AM1.5G. The sphere is far smaller than the wavelength, and a value for a range is a mean over photon energy.", "The lowest plasmon is taken as the first energy at which ε₁ rises through zero with an ε₂ under 2, or under 5 if that zero is sharp. The strongest peak of energy loss can lie far higher. Over 8 eV ε₁ often grazes zero, so the plasmon can be many eV wide, and another zero could have counted. Its energy hasn't been tested against measurement."], "values": {"unscreened_plasma_energy_of_free_electrons_eV": 4.04, "least_unscreened_plasma_energy_over_polarisations_eV": 3.65, "polarisation_of_plasmon_and_onset": "across c", "lowest_plasmon_eV": 10.71, "interband_onset_eV": null, "reflectance_percent": {"450 nm": 51, "550 nm": 60, "633 nm": 63, "650 nm": 63}, "permittivity_at_633_nm": {"ε1": -8.9, "ε2": 16}, "interband_ε2": {"0.5 eV": 91, "0.75 eV": 56, "1 eV": 45, "1.25 eV": 34, "1.5 eV": 24, "2 eV": 15, "3 eV": 8.6, "5 eV": 5.3}, "plasmonic_quality_−ε1/ε2_at_633_nm": 0.56, "colour_CIELAB": {"L*": 82, "a*": 0, "b*": 8, "C*": 8}, "sunlight_absorbed_by_an_opaque_piece_percent": 35, "daylight_through_a_10_nm_film_percent": 32, "width_of_hyperbolic_range_eV": 0.0, "absorption_of_a_small_sphere_in_water_um2_per_um3": {"400 to 700 nm": 24, "700 to 1350 nm": 4.6}, "mean_interband_ε2_from_800_to_2500_nm": 47}, "structure": {"origin_choice": 2, "cell": {"a": 6.808, "c": 8.856}, "sites": [["Ba", "2a", 0.75, 0.25, 0.75], ["Pt", "8g", 0.25, 0.0532, 0.5713], ["In", "8g", 0.25, 0.0006, 0.876]], "relaxed_in": "r²SCAN", "starting_structure": "a calculated one from the Alexandria database"}, "ground_state": {"method": "r²SCAN", "program": "dft", "energy_above_hull_meV_per_atom": 26, "magnetic_order": "none"}, "notes_on_the_results": {"notes": ["The free electrons' plasma energy is 4.04 eV (4.2 across c and 3.7 along c). The plasmon is given for light polarised across c, where the crystal conducts best. That polarisation's ε₁ first rises through zero at 6.43 eV, but with an ε₂ of 4.1 that is too damped to count as a plasmon. With such a loss a zero counts only if its width is under a fifth of its energy, and this one's width is 6.33 eV. The lowest zero that is sharp, or has little loss, is the plasmon at 10.71 eV.", "For light polarised across c, the ε₂ of the transitions between bands is already over 1 at 0.3 eV, the lowest energy that is looked at, so no onset is given. A clear window, in which it stays under 1 just above the plasmon, is looked for only where the plasmon lies under 5 eV.", "At 633 nm, depending on the polarisation, it reflects 66% across c and 57% along c, a contrast of 9 points.", "The absorption of a small sphere of it in water has no strong, clear peak between 0.5 and 5 eV, but rises to 83 μm² per μm³ by 5 eV. The sphere's plasmon needs ε₁ near −3.5 and a small ε₂.", "From 6.43 eV to 6.62 eV, ε₁ is negative for one polarisation and positive for another. But to count as hyperbolic it has to be larger in size than ε₂ in both, and no such range is 0.05 eV wide. Within that stretch it comes nearest at 6.52 eV, where ε is 0.10 + 4.2i across c and −0.17 + 4.1i along c."]}, "run_times": {"this_property": ["r²SCAN single point with independent-particle optics (18 atoms, 150 k-points, 75-point k-mesh for the optics, 301 bands, k·p interpolation between the k-points): 2.7 min on 4 vCPUs (AMD EPYC)."]}}